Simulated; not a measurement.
{"formula": "PbHfO3", "space_group": "Pm-3m", "property": "effective masses", "method": {"name": "r²SCAN without spin–orbit coupling or phonons, as the bare bands' conductivity masses, averaged over each edge's carriers at 300 K", "program": "The DFT code and BoltzTraP2 26.3.1", "known_error": "Without spin–orbit coupling, masses in compounds of Tl, Pb, Bi, Po or At can be far off, and in our tests on two lead chalcogenides were about four times the measured ones or more."}, "notes": ["The distance to the next band is the least at one k-point, among the states within 0.1 eV of the edge.", "Spin–orbit coupling on its heavy atoms can change the masses markedly.", "The remaining notes are on the crystal's structure and ground state.", "A real form can lie above another if it is made at high pressure or temperature. DFT can also misrank two forms, as r²SCAN puts rutile above anatase, and hcp Co above bcc.", "The gap in r²SCAN is typically 20 to 30% too narrow, by our tests.", "With spin–orbit coupling a gap in r²SCAN is usually too narrow, so it needn't be nearer the real one than the gap without."], "caution": "The crystal's structure or ground state is in some doubt; see the notes after the results.", "structure": {"cell": {"a": 4.132}, "sites": [["Pb", "1a", 0, 0, 0], ["Hf", "1b", 0.5, 0.5, 0.5], ["O", "3c", 0, 0.5, 0.5]], "relaxed_in": "r²SCAN", "starting_structure": "a calculated one from the Materials Project"}, "values": {"electron_mass_mₑ": 0.3, "electron_density_of_states_mass_mₑ": 0.63, "effective_density_of_conduction_states_at_300_K_per_cm3": 1.3e+19, "conduction_bottom_at": "X", "distance_to_the_next_conduction_band_eV": 1.84, "hole_mass_mₑ": 1.4, "hole_density_of_states_mass_mₑ": 4.5, "effective_density_of_valence_states_at_300_K_per_cm3": 2.4e+20, "valence_top_at": "X", "distance_to_the_next_valence_band_eV": 0.0}, "ground_state": {"method": "r²SCAN", "program": "dft", "energy_above_hull_meV_per_atom": 61, "magnetic_order": "none"}, "notes_on_the_results": {"notes": ["The remaining notes are on the crystal's structure and ground state.", "Another structure of this formula, one from the Materials Project in space group Pbam, lies 42 meV per atom below the crystal."]}, "run_times": {"this_property": ["r²SCAN single point with band energies, 6 runs (5 atoms, 128 k-points): from 6 s (bands at 40 k-points) to 13 s (bands at 320 k-points) on 4 vCPUs (AMD EPYC), summing to 54 s.", "BoltzTraP2, band interpolation and Boltzmann transport (5 atoms, 4 bands, 453 irreducible k-points): 23 s on 4 vCPUs (Intel Xeon).", "Together these used 5.1 vCPU-minutes."]}}